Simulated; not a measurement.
{"formula": "LaMg2Si2", "space_group": "I4/mmm", "property": "Bader charges", "method": {"name": "r²SCAN, with Bader's analysis of the density", "program": "our DFT code", "known_error": "In our tests on over 100 crystals, our DFT code's and VASP's mean charges of an element differed by 0.01 e in the median, and by about 0.3 e at most, in perchlorates, where our DFT code's match a calculation with all the electrons."}, "notes": ["A Bader charge is not an oxidation state: in a salt it's usually smaller, and in an alloy it also counts how the atoms share the space.", "Our own script averages the atoms' charges, and gives any maximum of the density on a bond between two like atoms of a non-metal or metalloid to those atoms.", "Electrons between the atoms, as in an electride, count as an atom's unless the density has a maximum there."], "caution": "The crystal's structure or ground state is in some doubt; see the notes after the results.", "structure": {"cell": {"a": 4.341, "c": 11.466}, "sites": [["La", "2a", 0, 0, 0], ["Mg", "4d", 0, 0.5, 0.25], ["Si", "4e", 0, 0, 0.3947]], "relaxed_in": "r²SCAN", "starting_structure": "a calculated one from the Alexandria database"}, "values": {"mean_charges_e": {"La": 1.39, "Mg": 1.5, "Si": -2.2}, "mean_basin_volumes_Å3": {"La": 24.3, "Mg": 6.8, "Si": 35.0}}, "ground_state": {"method": "r²SCAN", "program": "our DFT code", "energy_above_hull_meV_per_atom": 21, "magnetic_order": "none"}, "notes_on_the_results": {"notes": ["The remaining notes are on the crystal's structure and ground state.", "The crystal lies 21 meV per atom above another structure of this formula, one from the Materials Project in space group P4/mmm."]}, "run_times": {"this_property": ["Our DFT code, r²SCAN single point with Bader charges (5 atoms, 864 k-points): 11 s on 4 vCPUs (AMD EPYC)."]}}